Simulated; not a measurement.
{"formula": "Ge3Sb4O12", "space_group": "I-43d", "property": "Seebeck coefficient against doping and temperature", "of": {"carriers": "electrons"}, "method": {"name": "Boltzmann equation at a constant relaxation time, on HSE06's bands with spin–orbit coupling, as our own script fitted them to its levels and r²SCAN's", "program": "The DFT code and BoltzTraP2 26.3.1", "known_error": "In our only tests with gaps over 1 eV in r²SCAN, on three oxides and TiCoSb, whose gaps reach 2.2 eV, it fell short of all 14 measured coefficients, typically by a third."}, "notes": ["BoltzTraP2 interpolated the bands from 40 k-points that symmetry leaves distinct, and misses further points near the edges by about 3 meV.", "Each mass is that of one parabolic band with as many electrons and the same conductivity or Seebeck coefficient.", "While one sign of carrier conducts, the coefficient depends on how the relaxation time changes with energy, and not on its length. The second set of values has scattering in proportion to the density of states, which in doped crystals missed measurements by more, nearly always falling short, and sometimes had the wrong sign.", "The highest power factor is sought among the dopings of 10¹⁷ to 10²¹ per cm³ that give the coefficient the carriers' own sign, and leave the Fermi level within 0.5 eV of the gap.", "Doping only moves the Fermi level in the static crystal's bands, which is crude at 10²¹ per cm³. Phonon drag and polarons are left out, and whether the crystal can be so doped or so heated isn't calculated.", "The remaining notes are on the crystal's structure and ground state.", "The gap in r²SCAN is typically 20 to 30% too narrow, by our tests."], "structure": {"cell": {"a": 10.553}, "sites": [["Ge", "12a", 0.375, 0, 0.25], ["Sb", "16c", 0.0979, 0.0979, 0.0979], ["O", "48e", 0.0337, 0.1189, 0.6786]], "relaxed_in": "r²SCAN", "starting_structure": "a calculated one from the Materials Project"}, "values": {"net_doping_per_cm3": [1e+18, 1e+19, 1e+20, 1e+21], "seebeck_coefficient_microvolt_per_K": {"300 K": [-682, -484, -290, -107], "600 K": [-745, -546, -348, -150], "900 K": [-773, -574, -376, -176]}, "seebeck_coefficient_with_scattering_by_density_of_states_microvolt_per_K": {"300 K": [-621, -424, -238, -92], "600 K": [-716, -518, -321, -131], "900 K": [-756, -558, -360, -166]}, "conductivity_over_relaxation_time_1e18_per_ohm_m_s": {"300 K": [0.017, 0.17, 1.7, 15], "600 K": [0.014, 0.14, 1.4, 13], "900 K": [0.012, 0.12, 1.2, 11]}, "fermi_level_above_the_conduction_band_bottom_eV": {"300 K": [-0.14, -0.08, -0.02, 0.07], "600 K": [-0.34, -0.22, -0.1, 0.04], "900 K": [-0.56, -0.38, -0.19, 0.0]}, "conductivity_mass_in_electron_masses": {"300 K": [1.6, 1.6, 1.7, 1.9], "600 K": [2.0, 2.0, 2.0, 2.2], "900 K": [2.4, 2.4, 2.4, 2.7]}, "seebeck_mass_in_electron_masses": {"300 K": [4.3, 4.3, 4.4, 3.9], "600 K": [3.5, 3.5, 3.5, 3.0], "900 K": [2.9, 2.9, 2.9, 2.6]}, "highest_power_factor_over_relaxation_time_1e10_W_per_m_K2_s": {"300 K": 21, "600 K": 30, "900 K": 33}, "doping_at_that_power_factor_per_cm3": {"300 K": 5e+20, "600 K": 7e+20, "900 K": 8e+20}, "seebeck_coefficient_at_that_power_factor_microvolt_per_K": {"300 K": -168, "600 K": -186, "900 K": -193}, "gap_of_these_bands_eV": 4.77}, "ground_state": {"method": "r²SCAN", "program": "dft", "energy_above_hull_meV_per_atom": 8, "magnetic_order": "none"}, "notes_on_the_results": {"notes": ["The bands are r²SCAN's, corrected by a fit to HSE06's own levels at 33 k-points. Near the edges the fit misses a point that is left out of it by about 1 meV, on average.", "The bands have a gap of 4.77 eV, against a gap of 3.98 eV in r²SCAN with spin–orbit coupling.", "Within 0.3 eV of their bottom, the conduction bands have minima at a point near k = (0.75, 0, 0) (6 valleys), at a point near k = (0.9, 0.1, 0.08) (8 valleys, 0.15 eV higher) and at H (one valley, shared by 3 bands, 0.19 eV higher). Here k is in the reciprocal axes of the conventional cell. Valleys with a barrier of under 15 meV between them count as one."]}, "run_times": {"this_property": ["r²SCAN+SOC single point with band energies, 5 runs (38 atoms, 3×3×3 k-mesh): from 18 s (bands at 2 k-points) to 3.0 min (bands at 43 k-points) on 16 vCPUs, summing to 5.6 min.", "Gaussian-process model of a hybrid's correction to the bands, 3 runs: 1 s each on 4 vCPUs (AMD EPYC), summing to 3 s.", "HSE06+SOC single point with band energies, 5 runs (38 atoms, 2×2×2 k-mesh, bands at 6 k-points, light settings): 4.6 to 8.7 min each on 32 vCPUs (Intel Xeon), summing to 33 min.", "BoltzTraP2, band interpolation and Boltzmann transport (38 atoms, 32 bands, 40 irreducible k-points): 5 s on 4 vCPUs (AMD EPYC).", "BoltzTraP2, band interpolation and search for valleys (38 atoms, 32 bands, 40 irreducible k-points): 3 s on 4 vCPUs (AMD EPYC).", "Together these used 19 vCPU-hours."]}}